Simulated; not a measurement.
{"formula": "CaLa2RhO6", "space_group": "P2_1/c", "property": "phonon spectrum", "method": {"name": "harmonic phonons by finite displacements in r²SCAN", "program": "The DFT code for the forces and phonopy 4.13 for the interpolation, with our own scripts for the force constants and sums", "known_error": "In our tests of r²SCAN on magnetic insulators, mostly with a U, the highest optical frequency at Γ, without any longitudinal shift, was typically 1% from the measured one and at worst 35% (17 crystals), and the entropy, which lacks the spins' part, up to 22% too low (4)."}, "notes": ["The force constants are from frozen waves at 8 distinct wavevectors, on a superlattice that is at least 11 Å across.", "The sums over the modes are given whether or not the crystal survives to each temperature, and leave out anharmonicity, thermal expansion and the spins' part.", "An instability between the calculated wavevectors could be missed, as could a weak one to a uniform strain.", "The Debye temperature is that of a Debye spectrum with the same mean frequency, and can lie far from the usual one, which rests on the sound waves.", "The dispersion's lines are in the reciprocal axes of the conventional cell, and run from Γ up to the wave that doubles the primitive cell. A point with * is interpolated, which is least sure for the lowest branches, and can make a real mode imaginary. Without the LO–TO splitting, its longitudinal modes may be too low at ζ = 0, and any interpolated point is less sure.", "Wavevectors q are in the reciprocal axes of the conventional cell.", "The remaining notes are on the crystal's structure and ground state.", "r²SCAN can choose the wrong magnetic order, or give one to a crystal that really has none."], "caution": "Some of these results are doubtful; see the notes after them.", "values": {"has_imaginary_modes": false, "highest_frequency_cm-1": 643, "optical_frequencies_at_gamma_cm-1": [74, 90, 97, 109, 114, 119, 120, 124, 128, 140, 146, 150, 151, 157, 172, 183, 196, 223, 233, 240, 251, 259, 264, 269, 276, 281, 282, 286, 301, 307, 311, 326, 338, 339, 354, 358, 367, 375, 378, 383, 385, 390, 437, 450, 455, 492, 494, 519, 523, 531, 534, 537, 539, 559, 563, 596, 643], "frequencies_at_zone_boundary_cm-1": {"q = (0, 0, 1/2)": [55, 55, 60, 60, 87, 87, 104, 104, 120, 120, 136, 136, 143, 143, 150, 150, 180, 180, 195, 195, 216, 216, 231, 231, 257, 257, 274, 274, 293, 293, 294, 294, 314, 314, 321, 321, 344, 344, 373, 373, 378, 378, 387, 387, 419, 419, 450, 450, 495, 495, 523, 523, 532, 532, 540, 540, 556, 556, 631, 631], "q = (1/2, 0, 0)": [59, 73, 74, 89, 89, 90, 98, 102, 108, 110, 115, 120, 160, 162, 166, 167, 177, 182, 189, 196, 199, 213, 229, 236, 247, 247, 261, 276, 294, 294, 299, 302, 306, 308, 326, 326, 331, 334, 349, 362, 366, 369, 386, 395, 432, 445, 450, 466, 510, 511, 524, 527, 527, 538, 547, 551, 565, 569, 629, 629], "q = (0, 1/2, 1/2)": [66, 66, 81, 81, 90, 90, 95, 95, 108, 108, 127, 127, 163, 163, 173, 173, 178, 178, 198, 198, 203, 203, 229, 229, 256, 256, 272, 272, 279, 279, 294, 294, 321, 321, 332, 332, 337, 337, 362, 362, 374, 374, 379, 379, 438, 438, 445, 445, 502, 502, 526, 526, 530, 530, 547, 547, 575, 575, 630, 630], "q = (0, 1/2, 0)": [69, 69, 85, 85, 98, 98, 103, 103, 111, 111, 116, 116, 137, 137, 170, 170, 181, 181, 192, 192, 209, 209, 240, 240, 253, 253, 269, 269, 280, 280, 298, 298, 315, 315, 324, 324, 352, 352, 363, 363, 366, 366, 384, 384, 439, 439, 446, 446, 510, 510, 520, 520, 533, 533, 552, 552, 560, 560, 627, 627], "q = (1/2, 1/2, 1/2)": [70, 70, 83, 83, 87, 87, 93, 93, 108, 108, 136, 136, 139, 139, 156, 156, 178, 178, 178, 178, 207, 207, 244, 244, 258, 258, 259, 259, 278, 278, 313, 313, 315, 315, 327, 327, 341, 341, 354, 354, 371, 371, 392, 392, 440, 440, 449, 449, 512, 512, 522, 522, 543, 543, 553, 553, 562, 562, 606, 606], "q = (1/2, 1/2, 0)": [70, 70, 79, 79, 85, 85, 97, 97, 104, 104, 124, 124, 160, 160, 165, 165, 175, 175, 181, 181, 200, 200, 237, 237, 253, 253, 269, 269, 273, 273, 313, 313, 322, 322, 327, 327, 338, 338, 353, 353, 366, 366, 389, 389, 438, 438, 450, 450, 511, 511, 534, 534, 541, 541, 555, 555, 562, 562, 608, 608], "q = (1/2, 0, 1/2)": [71, 71, 84, 84, 89, 89, 94, 94, 107, 107, 130, 130, 143, 143, 170, 170, 170, 170, 187, 187, 215, 215, 234, 234, 249, 249, 278, 278, 288, 288, 299, 299, 304, 304, 328, 328, 338, 338, 358, 358, 364, 364, 392, 392, 438, 438, 456, 456, 509, 509, 531, 531, 533, 533, 551, 551, 558, 558, 625, 625]}, "dispersion_cm-1": {"(ζ, 0, 0)": {"ζ = 0": [0, 0, 0, 74, 90, 97, 109, 114, 119, 120, 124, 128, 140, 146, 150, 151, 157, 172, 183, 196, 223, 233, 240, 251, 259, 264, 269, 276, 281, 282, 286, 301, 307, 311, 326, 338, 339, 354, 358, 367, 375, 378, 383, 385, 390, 437, 450, 455, 492, 494, 519, 523, 531, 534, 537, 539, 559, 563, 596, 643], "ζ = 1/4*": [53, 60, 75, 79, 81, 87, 92, 111, 114, 117, 120, 139, 146, 157, 157, 161, 163, 174, 185, 185, 205, 224, 242, 250, 252, 254, 258, 283, 284, 292, 295, 302, 307, 311, 326, 328, 333, 342, 359, 363, 366, 370, 389, 392, 413, 436, 454, 458, 500, 505, 522, 530, 533, 539, 544, 544, 549, 563, 617, 637], "ζ = 1/2": [59, 73, 74, 89, 89, 90, 98, 102, 108, 110, 115, 120, 160, 162, 166, 167, 177, 182, 189, 196, 199, 213, 229, 236, 247, 247, 261, 276, 294, 294, 299, 302, 306, 308, 326, 326, 331, 334, 349, 362, 366, 369, 386, 395, 432, 445, 450, 466, 510, 511, 524, 527, 527, 538, 547, 551, 565, 569, 629, 629]}, "(0, ζ, 0)": {"ζ = 0": [0, 0, 0, 74, 90, 97, 109, 114, 119, 120, 124, 128, 140, 146, 150, 151, 157, 172, 183, 196, 223, 233, 240, 251, 259, 264, 269, 276, 281, 282, 286, 301, 307, 311, 326, 338, 339, 354, 358, 367, 375, 378, 383, 385, 390, 437, 450, 455, 492, 494, 519, 523, 531, 534, 537, 539, 559, 563, 596, 643], "ζ = 1/4*": [41, 48, 68, 78, 90, 97, 106, 107, 117, 117, 121, 132, 137, 149, 159, 161, 164, 171, 185, 191, 213, 218, 240, 251, 257, 263, 263, 279, 280, 280, 292, 298, 314, 314, 323, 328, 352, 352, 359, 367, 370, 371, 384, 388, 398, 440, 447, 455, 502, 504, 518, 523, 531, 535, 541, 542, 559, 565, 611, 638], "ζ = 1/2": [69, 69, 85, 85, 98, 98, 103, 103, 111, 111, 116, 116, 137, 137, 170, 170, 181, 181, 192, 192, 209, 209, 240, 240, 253, 253, 269, 269, 280, 280, 298, 298, 315, 315, 324, 324, 352, 352, 363, 363, 366, 366, 384, 384, 439, 439, 446, 446, 510, 510, 520, 520, 533, 533, 552, 552, 560, 560, 627, 627]}, "(0, 0, ζ)": {"ζ = 0": [0, 0, 0, 74, 90, 97, 109, 114, 119, 120, 124, 128, 140, 146, 150, 151, 157, 172, 183, 196, 223, 233, 240, 251, 259, 264, 269, 276, 281, 282, 286, 301, 307, 311, 326, 338, 339, 354, 358, 367, 375, 378, 383, 385, 390, 437, 450, 455, 492, 494, 519, 523, 531, 534, 537, 539, 559, 563, 596, 643], "ζ = 1/4*": [29, 31, 60, 74, 82, 87, 103, 112, 118, 121, 126, 138, 142, 146, 147, 158, 163, 180, 186, 194, 220, 222, 236, 246, 253, 264, 266, 276, 285, 290, 291, 303, 306, 311, 328, 329, 341, 349, 365, 371, 377, 381, 384, 386, 395, 435, 450, 453, 493, 495, 520, 527, 528, 536, 539, 543, 544, 564, 612, 640], "ζ = 1/2": [55, 55, 60, 60, 87, 87, 104, 104, 120, 120, 136, 136, 143, 143, 150, 150, 180, 180, 195, 195, 216, 216, 231, 231, 257, 257, 274, 274, 293, 293, 294, 294, 314, 314, 321, 321, 344, 344, 373, 373, 378, 378, 387, 387, 419, 419, 450, 450, 495, 495, 523, 523, 532, 532, 540, 540, 556, 556, 631, 631]}}, "density_of_states": {"bin_width_cm-1": 40, "percent_of_modes": [0, 5, 12, 7, 9, 5, 9, 9, 9, 8, 3, 4, 4, 11, 2, 3, 0]}, "mean_frequency_cm-1": 303, "mean_frequency_by_element_cm-1": {"Ca": 269, "La": 121, "Rh": 256, "O": 377}, "debye_temperature_of_the_mean_frequency_K": 581, "widest_gap_cm-1": 26, "branch_groups": [{"branches": 48, "range_cm-1": [0, 466], "kinetic_energy_percent": {"O": 52, "La": 25, "Ca": 12, "Rh": 11}}, {"branches": 10, "range_cm-1": [492, 575], "kinetic_energy_percent": {"O": 91}}, {"branches": 2, "range_cm-1": [596, 643], "kinetic_energy_percent": {"O": 93}}], "zero_point_energy_meV_per_atom": 56.3, "vibrational_free_energy_meV_per_atom": {"50 K": 56, "100 K": 54, "200 K": 43, "298 K": 24, "600 K": -73, "1000 K": -258}, "vibrational_entropy_J_per_K_mol_atoms": {"50 K": 1.7, "100 K": 6.0, "200 K": 15.0, "298 K": 22.5, "600 K": 38.0, "1000 K": 50.4}, "isochoric_heat_capacity_J_per_K_mol_atoms": {"50 K": 3.7, "100 K": 9.2, "200 K": 16.8, "298 K": 20.4, "600 K": 23.6, "1000 K": 24.4}, "isochoric_specific_heat_at_298_K_J_per_g_K": 0.395, "mean_on_site_force_constant_N_per_m": {"Ca": 187, "La": 152, "Rh": 524, "O": 153}, "rms_displacement_along_one_axis_at_298_K_Å": {"Ca": 0.071, "La": 0.077, "Rh": 0.056, "O": 0.09}, "rms_displacement_along_one_axis_at_0_K_Å": {"Ca": 0.043, "La": 0.035, "Rh": 0.03, "O": 0.059}, "rms_displacement_by_axis_at_298_K_Å": {"Ca": {"a": 0.07, "b": 0.072, "c": 0.073}, "La": {"a": 0.077, "b": 0.074, "c": 0.08}, "Rh": {"a": 0.056, "b": 0.056, "c": 0.057}, "O": {"a": 0.088, "b": 0.089, "c": 0.091}}}, "structure": {"cell": {"a": 5.667, "b": 5.949, "c": 9.815, "beta": 124.4}, "sites": [["Ca", "2a", 0, 0, 0], ["La", "4e", 0.2678, 0.0577, 0.7502], ["Rh", "2d", 0.5, 0, 0.5], ["O", "4e", 0.1616, 0.0413, 0.2697], ["O", "4e", 0.2683, 0.6859, 0.0514], ["O", "4e", 0.3805, 0.214, 0.0638]], "relaxed_in": "r²SCAN", "starting_structure": "a calculated one from the Alexandria database"}, "ground_state": {"method": "r²SCAN", "program": "dft", "energy_above_hull_meV_per_atom": 2, "magnetic_order": "ferromagnetic"}, "notes_on_the_results": {"notes": ["With so small a gap the electrons are smeared by 0.15 eV, as a metal's are, which can put some of them across it.", "The band gap in r²SCAN is too small for Born charges, so the LO–TO splitting is left out near Γ, and the top of each band of modes may be too low. So may the highest frequency, and any gap between the bands may be too wide or not be real.", "The zone's boundary is listed only where a wave doubles the cell. The softest mode there has 62% of its kinetic energy on La, 17% on O and 14% on Rh, and moves the atoms mostly along a.", "The forces are those of its calculated ferromagnetic order at 0 K.", "The remaining notes are on the crystal's structure and ground state.", "Without a U, the gap in r²SCAN of a compound with moments on an open d shell can be several times too narrow.", "The ground state leaves out spin–orbit coupling, which is strong on Rh, and can change or remove the moments, and with them the order and any gap."]}, "run_times": {"this_property": ["r²SCAN single point, 146 runs (spin-polarised): from 32 s (20 atoms, 192 k-points) to 4.9 min (40 atoms, 96 k-points) on 16 vCPUs, summing to 5.1 h.", "phonopy, phonon spectrum and thermal properties from given force constants (20 atoms): 3 s on 4 vCPUs (AMD EPYC).", "phonopy, phonon density of states from given force constants (20 atoms): 2 s on 4 vCPUs (AMD EPYC).", "phonopy, phonon dispersion from given force constants (20 atoms): 2 s on 4 vCPUs (AMD EPYC).", "Together these used 81 vCPU-hours."]}}